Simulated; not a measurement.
{"subject": "Diffusion of one Nb adatom on Al(110)", "series": ["Adatoms on Al(110), in which the adatom changes", "Nb adatoms on metals' fcc (110) faces, in which the substrate's metal changes"], "substrate": "The cell has Al₈₄ and one adatom, in 11.28 × 11.97 Å at 90°, and is 24.0 Å high. It was cut from the fcc crystal (a = 3.990 Å in r²SCAN+rVV10), with close-packed rows along x, and its lowest 36 atoms are held. The clean slab was relaxed in each semilocal method, also from one random shake, which found nothing lower by over 0.02 eV. No other reconstruction was tried, whatever the real face does.", "method": {"r²SCAN+rVV10": "Plane-wave PAW in the DFT code, with a cutoff of 450 eV (the middle of a smooth one), 3 × 3 k-points centred on Γ, Gaussian smearing of 0.15 eV extrapolated to zero, and a dipole correction. Spin is collinear, with a free moment. Each site and saddle is converged to 0.03 eV/Å on DFT's own forces, and each saddle's DFT curvature along its path is negative or nearly zero, unless a doubt says otherwise. Forces had an SCF tolerance of 1e-6 eV an atom, which is looser than the default. Each energy had the default, and the program's search for lower electronic states.", "PBEsol": "Converged in the same way at its own lattice constant (+0.6%), with a cutoff of 420 eV. Its points began at r²SCAN+rVV10's, and it had no search of its own for other sites or paths.", "RPBE": "Converged in the same way at its own lattice constant (+1.9%), with a cutoff of 420 eV. Its points began at r²SCAN+rVV10's, and it had no search of its own for other sites or paths.", "search": "The learned potential PET-MAD-S v1.6.0, corrected to this case's 23 r²SCAN+rVV10 points, proposed the structures. From 7 unlike places it found 1 site and traced 3 paths between sites, and 2 exchanges with one surface atom, of which DFT followed the lowest if it came within about 0.6 eV of the hops. Every energy here is DFT's, but which sites a saddle joins, and the stability of each point in other directions, rest on that corrected potential.", "left_out": "The energies have no zero-point or thermal part, and no spin–orbit coupling. The cell is neutral, and the surface has no defects but those named."}, "known_errors": ["Against 87 measured barriers on flat faces, mostly of metals, r²SCAN+rVV10's median error is 26% (0.08 eV), more often too high than too low, which misses our mark of 20%. Between cases that share an adatom or a substrate and differ by over 0.1 eV, it has the right order in 169 of 186 pairs, with a mean error of 47% of the mean difference. The measurements have errors too, and those of different laboratories sometimes differ severalfold. On the 67 that all three have, the median errors are 25% in r²SCAN+rVV10, 26% in PBEsol and 19% in RPBE.", "Against 26 measured adsorption energies of metal atoms, nearly all on metals, r²SCAN+rVV10's median error is 26% (0.53 eV; always guessing the measured median gives 15%), and it binds too strongly in 21. That misses our mark of 10%.", "A harder search from other starts, begun on another potential, was made for 24 random cases of this sort. It changed none of 31 barriers by over 0.03 eV, and 2 more had a value in only one of the searches. Rearranged structures are only met by chance, and it met one over 0.1 eV below the usual search's lowest in 1 of those cases. In one its lowest site was 1.6 eV (20%) higher.", "In 15 random cases on flat metals, two more layers with a finer k-mesh and more vacuum changed barriers by a mean of 0.01 eV (2% of their mean size) and at most 0.03 eV, and adsorption energies by a mean of 0.04 eV (1% or less of their mean size) and at most 0.14 eV. In 1 case the larger cell gave no barrier. In one more the two cells' lowest sites were unlike structures, 2.8 eV apart.", "In 11 random cases on flat metals, a wider cell changed barriers by a mean of 0.01 eV (3% of their mean size) and at most 0.07 eV, and adsorption energies by a mean of 0.04 eV (1% of their mean size) and at most 0.11 eV. In one more the two cells' lowest sites were unlike structures, 1.1 eV apart."], "meanings": "An adsorption energy is from the clean slab and the free atom, and is negative where the atom binds. A barrier for hopping is the highest saddle on the lowest route that was found from the adatom's lowest site to a copy of it, less that site's energy. A structure counts as rearranged, and not as a site, if an atom of the slab has left its place, or if the adatom lies over 2 Å below where it would touch the slab from above (by covalent radii). In an exchange the adatom takes a surface atom's place, and that atom becomes the adatom. Its barrier also counts from the lowest site.", "doubts": ["Some of these results are doubtful; see the notes after them."], "energies_eV": {"barrier for hopping, in any other direction": {"r²SCAN+rVV10": 2.206, "PBEsol": 2.295, "RPBE": 1.936}, "barrier for exchange with a surface atom": {"r²SCAN+rVV10": 0.087, "PBEsol": 0.059, "RPBE": 0.079}, "adsorption energy": {"r²SCAN+rVV10": -5.26, "PBEsol": -6.217, "RPBE": -5.157}, "energy after an exchange, from the adatom's lowest site": {"r²SCAN+rVV10": -1.437}, "adsorption energy in the rearranged structure": {"r²SCAN+rVV10": -6.698}}, "not_found": ["The barrier for hopping in the easiest direction isn't given in r²SCAN+rVV10, PBEsol and RPBE, as r²SCAN+rVV10's lowest route runs below the site from which it starts, by 0.19 eV on the corrected potential, so the atom may be trapped on the way. That route's top lies 0.13, 0.26 and 0.20 eV above the site."], "agreement_between_methods": ["The adsorption energy spans 1.060 eV among these 3 methods, or 19% of their mean size.", "They agree on the sign of each energy that more than one of them gives."], "rates_per_second": {"about": "At 25, 100, 250 and 400 °C, for crossing one copy of that saddle from the site that its barrier counts from, by transition-state theory with no tunnelling or recrossing. Every method takes r²SCAN+rVV10's prefactors, which treat the adatom alone, on a held slab, as a quantum harmonic oscillator. The prefactors haven't been checked against measurements, and an error of 0.1 eV in a barrier changes a rate 49-fold at 25 °C and 5.6-fold at 400 °C.", "hopping, in any other direction": {"prefactor": "4.7e12, 4.7e12, 4.6e12, 4.6e12 (from vibrations of 3.7, 5.4 and 5.5 THz at the site, and 4.6 and 5.3 THz across the saddle)", "r²SCAN+rVV10": "2.4e-25, 7.5e-18, 2.6e-9, 1.4e-4", "PBEsol": "7.6e-27, 4.7e-19, 3.6e-10, 3.0e-5", "RPBE": "8.9e-21, 3.3e-14, 1.0e-6, 1.5e-2", "fastest_over_slowest": "1.2e6, 7.1e4, 2.9e3, 4.9e2"}, "exchange with a surface atom": {"prefactor": "4.7e12, 4.7e12, 4.6e12, 4.6e12 (assumed to be that for hopping in any other direction, so these rates may be tenfold off or more)", "note": "The barrier is under 3 kT from 25 °C in PBEsol, and from 100 °C in r²SCAN+rVV10 and RPBE. The motion is then no longer by separate hops, and the rate is only a scale.", "r²SCAN+rVV10": "1.6e11, 3.1e11, 6.7e11, 1.0e12", "PBEsol": "4.7e11, 7.5e11, 1.3e12, 1.7e12", "RPBE": "2.2e11, 4.0e11, 8.0e11, 1.2e12", "fastest_over_slowest": "3, 2.4, 1.9, 1.6"}}, "routes_in_r²SCAN+rVV10": {"barrier for hopping, in any other direction": "The route runs across the close-packed rows. On the corrected potential the route has 1 move, of 4.0 Å, and advances by (0.0, -4.0) Å.", "barrier for exchange with a surface atom": "On the corrected potential the Al atom that is pushed out ends 4.7 Å from where the adatom was, across the close-packed rows."}, "sites_and_saddles_in_r²SCAN+rVV10": {"lowest site": {"place": "0.6 Å from a hollow of the trough", "nearest_neighbours_A": "1 Al at 2.57, 2 Al at 2.60, 2 Al at 2.75, 1 Al at 2.87", "height_over_the_clean_slab's_outermost_atom_A": 1.0, "most_displaced_atom_of_the_slab": "Al, by 0.33 Å", "adatom's_Bader_charge_e": -1.13, "adatom's_Hirshfeld_moment_muB": 0.0, "change_in_the_work_function_eV": -0.12, "atoms_around_the_adatom_A": "Nb 0.00 0.00 0.00; Al -0.64 0.00 -2.49; Al 0.90 -2.27 -0.87; Al 0.90 2.27 -0.87; Al -1.94 1.74 -0.86; Al -1.95 -1.74 -0.86; Al 2.08 0.00 -1.98"}, "saddle of the hop in the easiest direction, whose barrier isn't given": {"energy_over_the_lowest_site_eV": 0.129, "place": "a hollow of the trough", "nearest_neighbours_A": "1 Al at 2.60, 4 Al at 2.68", "height_over_the_clean_slab's_outermost_atom_A": 1.25, "most_displaced_atom_of_the_slab": "Al, by 0.12 Å", "adatom's_Bader_charge_e": -0.98, "adatom's_Hirshfeld_moment_muB": 1.09, "cell's_moment_muB": 1.19, "change_in_the_work_function_eV": -0.25, "adatom's_rough_share_of_the_motion_along_the_path": 0.4, "atoms_around_the_adatom_A": "Nb 0.00 0.00 0.00; Al 0.00 0.00 -2.60; Al -1.43 1.96 -1.14; Al -1.43 -1.97 -1.13; Al 1.43 1.96 -1.14; Al 1.43 -1.96 -1.13; Al -2.82 0.00 -2.53; Al 2.82 0.00 -2.53"}, "saddle of the hop in another direction": {"energy_over_the_lowest_site_eV": 2.206, "nearest_neighbours_A": "2 Al at 2.51, 2 Al at 2.84", "height_over_the_clean_slab's_outermost_atom_A": 1.84, "most_displaced_atom_of_the_slab": "Al, by 0.88 Å", "adatom's_Hirshfeld_moment_muB": 2.21, "cell's_moment_muB": 2.09, "change_in_the_work_function_eV": -0.52, "adatom's_rough_share_of_the_motion_along_the_path": 0.61, "atoms_around_the_adatom_A": "Nb 0.00 0.00 0.00; Al -1.97 0.00 -1.56; Al 1.97 0.00 -1.55; Al 0.00 1.64 -2.32; Al 0.00 -1.63 -2.32; Al -1.42 -3.96 -1.85; Al 1.42 -3.96 -1.85; Al -1.42 3.96 -1.85; Al 1.42 3.96 -1.85"}, "saddle of the exchange": {"energy_over_the_lowest_site_eV": 0.087, "nearest_neighbours_A": "1 Al at 2.56, 1 Al at 2.61, 1 Al at 2.64, 1 Al at 2.73, 1 Al at 2.74, 1 Al at 2.86", "height_over_the_clean_slab's_outermost_atom_A": 0.78, "most_displaced_atom_of_the_slab": "Al, by 0.85 Å", "adatom's_Bader_charge_e": -0.95, "adatom's_Hirshfeld_moment_muB": 0.0, "change_in_the_work_function_eV": -0.03, "adatom's_rough_share_of_the_motion_along_the_path": 0.25, "atoms_around_the_adatom_A": "Nb 0.00 0.00 0.00; Al -0.91 0.23 -2.38; Al 0.68 2.42 -0.70; Al 0.63 -2.53 -0.43; Al 1.87 0.21 -1.97; Al -2.14 -1.56 -0.72; Al -2.10 1.84 -0.60; Al 3.32 -1.79 -0.74; Al 0.55 -1.82 -3.51; Al 3.45 2.28 -0.76"}, "end of the exchange": {"energy_over_the_lowest_site_eV": -1.437, "nearest_neighbours_A": "2 Al at 2.69, 2 Al at 2.74, 1 Al at 2.80, 1 Al at 2.82, 1 Al at 2.83, 1 Al at 2.85", "height_over_the_clean_slab's_outermost_atom_A": -0.0, "most_displaced_atom_of_the_slab": "Al, by 2.93 Å, with its neighbours 1 Al at 2.62, 1 Al at 2.68, 1 Al at 2.71, 1 Nb at 2.74 Å", "place": "in the place of the atom that it pushed out", "adatom's_Bader_charge_e": -0.38, "adatom's_Hirshfeld_moment_muB": 0.0, "change_in_the_work_function_eV": 0.13, "atoms_around_the_adatom_A": "Nb 0.00 0.00 0.00; Al -1.50 -1.70 -1.44; Al 1.47 -1.74 -1.43; Al 0.02 0.25 -2.73; Al 1.57 -1.79 1.37; Al 1.39 2.15 -1.13; Al -1.40 2.16 -1.15; Al -2.82 0.17 0.07; Al 2.85 0.20 0.03; Al -0.13 -3.43 0.11; Al -2.85 0.30 -2.80; Al 2.86 0.27 -2.80"}}, "clean_surface": {"work_function_eV": {"r²SCAN+rVV10": 4.03, "PBEsol": 4.01, "RPBE": 3.91}}, "free_atom": {"moment_muB": {"r²SCAN+rVV10": 5.0, "PBEsol": 5.0, "RPBE": 5.0}, "has_fractional_occupations_in": ["PBEsol"]}, "notes_on_the_results": {"doubts": ["The search met a structure in which the atom has gone beneath the surface, or displaced or reacted with its atoms, and which is 1.44 eV lower in r²SCAN+rVV10. So any barriers are those of a metastable adatom. In r²SCAN+rVV10 that structure is the exchange's end."]}, "run_times": ["r²SCAN+rVV10 relaxation of a bulk metal in the DFT code (1 atoms): 7 s on 8 vCPUs (AMD EPYC).", "r²SCAN+rVV10 relaxation of a clean slab (84 atoms): 137 s on 16 vCPUs (AMD EPYC).", "search for sites and paths on the learned potential PET-MAD-S v1.6.0 (85 atoms): 733 s on 8 vCPUs (AMD EPYC).", "r²SCAN+rVV10 single points that steer the search in the DFT code, 5 runs (85 atoms): 13 to 22 s each on one H100.", "search for sites and paths on the learned potential PET-MAD-S v1.6.0, corrected to the DFT points so far, 3 runs (85 atoms): 386 to 653 s each on 8 vCPUs (AMD EPYC, Intel Xeon).", "r²SCAN+rVV10 points that settle a minimum, and its search for lower states, in the DFT code, 2 runs (85 atoms): 36 to 48 s each on one H100.", "r²SCAN+rVV10 points that settle a saddle, and its search for lower states, in the DFT code, 3 runs (85 atoms): 35 to 47 s each on one H100.", "r²SCAN+rVV10 single point of a clean slab, with the search for lower states, in the DFT code (84 atoms): 140 s on 16 vCPUs (AMD EPYC).", "r²SCAN+rVV10 states of a free atom in the DFT code (1 atoms): 89 s on 8 vCPUs (AMD EPYC).", "r²SCAN+rVV10 single points for the adatom's vibrations in the DFT code, 2 runs (85 atoms): 20 to 33 s each on one H100.", "PBEsol relaxation of a bulk metal in the DFT code (1 atoms): 5 s on 8 vCPUs (AMD EPYC).", "PBEsol relaxation of a clean slab, 2 runs (84 atoms): 12 to 55 s each on 16 vCPUs (AMD EPYC).", "PBEsol single point of a clean slab, with the search for lower states, in the DFT code (84 atoms): 99 s on 16 vCPUs (AMD EPYC).", "PBEsol states of a free atom in the DFT code (1 atoms): 28 s on 8 vCPUs (AMD EPYC).", "PBEsol points that settle a minimum, and its search for lower states, in the DFT code (85 atoms): 41 s on one H100.", "PBEsol points that settle a saddle, and its search for lower states, in the DFT code, 3 runs (85 atoms): 34 to 45 s each on one H100.", "RPBE relaxation of a bulk metal in the DFT code (1 atoms): 6 s on 8 vCPUs (AMD EPYC).", "RPBE relaxation of a clean slab, 2 runs (84 atoms): 13 to 66 s each on 16 vCPUs (AMD EPYC).", "RPBE single point of a clean slab, with the search for lower states, in the DFT code (84 atoms): 122 s on 16 vCPUs (AMD EPYC).", "RPBE states of a free atom in the DFT code (1 atoms): 17 s on 8 vCPUs (AMD EPYC).", "RPBE points that settle a minimum, and its search for lower states, in the DFT code (85 atoms): 39 s on one H100.", "RPBE points that settle a saddle, and its search for lower states, in the DFT code, 3 runs (85 atoms): 39 to 42 s each on one H100."]}